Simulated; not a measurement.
{"material": "Ni₂Ga₃ with Pt on 2 of 8 Ni sites", "family": "alloyed compounds of solder joints and wire bonds", "design": {"compound": "Ni2Ga3", "pad_additive": "Pt", "pad_percent": 20, "solder_additive": "none", "solder_percent": 20}, "formula": "Ni3PtGa6", "started_from": "a measured structure of the plain compound (Zeitschrift für Naturforschung A 2, 177, 1947; Crystallography Open Database 7221118)", "space_group_of_that_start": "P-3m1", "method": "r²SCAN, at 0 K, with the cell and atoms relaxed and without spin–orbit coupling", "check_against_measurements": {"summary": "For plain compounds the change of volume passed its check against diffraction, where differences between two missed by 1.6 percentage points (root mean square, 106 crystals), or 2.1 for those of Fe and Co (19). So did an additive's effect on it in alloys without Fe or Co, missing by 0.8 in 10 series. The heat was compared with calorimetry on 52 crystals, and on 11 additions, whose effects it missed by 3.7 kJ for each mole of atoms, against a bar of 2.5, and the energy above rivals is unchecked.", "properties": {"change of volume": {"bar": "missed, with an error in an additive's effect of 1.01 percentage points in alloys with Fe or Co, the only ones that missed, against a bar of 1 and 1.7 for predicting no change", "least_change_taken_as_resolved": "2.2 percentage points"}, "heat of reaction": {"bar": "missed, with an error in a change of 11 kJ for each mole of atoms, against a bar of 8 and 27 for predicting no change", "least_change_taken_as_resolved": "11.1 kJ/mol of atoms"}}}, "warnings": "The compound is in the lowest of the ordered structures that were tried, which isn't always the one that is known, and it may form only when hot or under pressure. Most measured compounds of Cu, Ni, Fe and Co give out more heat than is calculated, so a positive heat needn't mean that one doesn't form. The rivals are the elements and a list of binary compounds, calculated in the same way, with no solid solutions or ternary compounds. Phonons aren't tested.", "volume_change_on_forming_from_the_solid_elements_percent": -11.56, "heat_of_formation_kJ_per_mole_of_atoms": -45.16, "energy_above_its_rivals_kJ_per_mole_of_atoms": 1.41, "rivals_lowest_mixture_by_shares_of_the_atoms": {"Ni13Ga9": 0.105, "Ni2Ga3": 0.595, "PtGa2": 0.3}, "largest_move_of_an_atom_on_relaxing_angstrom": 0.16, "largest_strain_of_the_cells_shape_percent": 0.1, "passes_the_test_of_stability": true, "test_of_stability": "On relaxing, no atom moves by over 0.6 Å and the cell's shape strains by at most 12%. The crystal also lies at most 5 kJ for each mole of atoms above its rivals, or, if the compound without additives already lies above its own rivals, at most 5 kJ more than that.", "volume_cubic_angstrom_per_atom": 14.326, "density_g_per_cm3": 9.151, "structure_before_relaxing": {"cell_angstrom": [[6.0856, -2.0478, 0.0], [6.0856, 2.0478, 0.0], [-4.1345, 0.0, 5.7643]], "symbols": ["Ni", "Ni", "Ga", "Ga", "Ga", "Ni", "Pt", "Ga", "Ga", "Ga"], "fractional_positions": [[0.569, 0.569, 0.23567], [0.431, 0.431, 0.76433], [0.0, 0.0, 0.0], [0.8125, 0.8125, 0.47917], [0.1875, 0.1875, 0.52083], [0.069, 0.069, 0.73567], [0.931, 0.931, 0.26433], [0.5, 0.5, 0.5], [0.3125, 0.3125, 0.97917], [0.6875, 0.6875, 0.02083]]}, "structure_after_relaxing": {"cell_angstrom": [[6.0827, -2.0429, -0.0015], [6.0827, 2.0429, -0.0015], [-4.1339, -0.0, 5.7653]], "symbols": ["Ni", "Ni", "Ga", "Ga", "Ga", "Ni", "Pt", "Ga", "Ga", "Ga"], "fractional_positions": [[0.57419, 0.57419, 0.23934], [0.42877, 0.42877, 0.76454], [0.00554, 0.00554, -0.00153], [0.81948, 0.81948, 0.49589], [0.18443, 0.18443, 0.51343], [0.07011, 0.07011, 0.73846], [0.92352, 0.92352, 0.25485], [0.50717, 0.50717, 0.51555], [0.3156, 0.3156, 0.97164], [0.67119, 0.67119, 0.00784]]}, "additives_sites": "One ordered arrangement, the lowest that the learned potential PET-MAD found on relaxing candidates. It also gave the starting volume.", "unused_percentage": "Where the design's additive is \"none\", nothing is added, and the percentage beside it has no effect.", "run_times": ["search of arrangements with the learned potential PET-MAD (20 atoms): 29 s on 16 vCPUs (Intel Xeon).", "r²SCAN relaxation of the cell, 2 runs (10 atoms): 177 to 187 s each on 16 vCPUs (AMD EPYC, Intel Xeon).", "r²SCAN bands in the DFT code (10 atoms): 32 s on 16 vCPUs (AMD EPYC)."]}